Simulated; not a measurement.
{"material": "P4/nmm Ta₂Se(001) on P-3m1 Ta₂C(10-10)", "family": "joints between two conductors", "design": {"substrate": "Ta2C", "film": "Ta2Se", "fit": 1}, "method": "One abrupt interface between two stoichiometric slabs in vacuum, at 0 K, with the film strained to the substrate. Indices are on the axes of each space group's standard setting. Each crystal was relaxed beforehand in r²SCAN+rVV10 in VASP. The learned potential PET-MAD ranked its faces and endings, and with D3 chose the arrangement, and but for magnetic metals and some other magnets set the film's thinning and inner displacements and each slab's far face, which DFT holds as they are. r²SCAN+rVV10 in our DFT code (PAW, 480 eV, dipole correction) relaxed up to 6 Å on each side of the interface, and the same atoms of each slab alone, for up to three pairs of endings. The values are those of the pair with the highest work of separation less the cost of its two cuts, which is the potential's less what the bare slabs gain in DFT.", "check_against_measurements": {"summary": "The works were compared with published values for 30 pairs. The 6 pairs of solid elements, whose values rest on estimated surface energies, were 0.27 J/m² off (root mean square), but the 24 of a metal on a carbide, nitride or boride, mostly measured as liquid drops and then raised by 28% (the median by which the solid metals' calculated surface energies exceed their liquids' measured surface tensions), were 1.3 J/m² too high on average, and their differences hardly beat predicting none (1.15 against 1.26 J/m²). The work functions of 41 faces, nearly all of elements, were 0.31 eV off, and 0.11 eV too low on average. Works between other compounds, and the distance, are unchecked. About a fifth of the library was added after this comparison: most of its magnets, ordered alloys and semimetals, every crystal of over 24 atoms, and those with Pr, Nd or a noble gas.", "properties": {"work of separation": {"bar": "missed, with an error in a change of 1.18 J/m², against a bar of 0.45 and 1.44 for predicting no change", "least_change_taken_as_resolved": "1.45 J/m²"}, "contact potential": {"bar": "missed, with an error in a change of 0.41 eV, against a bar of 0.30 and 0.82 for predicting no change", "least_change_taken_as_resolved": "0.45 eV"}}}, "warnings": ["Nothing tests how far the two crystals would react in time, or whether this interface could be grown. Other faces, endings or oxygen contents can give very different values."], "substrate": {"formula": "Ta2C", "space_group": "P-3m1", "lattice_lengths_A": [3.103, 3.103, 4.935], "face": "(10-10)", "cells_in_the_ending": 1, "outer_planes_before_relaxing": "Ta, C at 0.9 Å, Ta at 1.8 Å, Ta at 2.7 Å", "on_the_relaxed_bare_face": "each element's outermost atom lies at a depth of 0.0 Å for Ta and 0.6 Å for C", "bare_work_function_eV": 3.85}, "film": {"formula": "Ta2Se", "space_group": "P4/nmm", "lattice_lengths_A": [3.366, 3.366, 9.98], "face": "(001)", "cells_in_the_ending": 1, "outer_planes_before_relaxing": "Se, Ta at 1.2 Å, Ta at 2.8 Å", "on_the_relaxed_bare_face": "each element's outermost atom lies at a depth of 0.0 Å for Se and 1.2 Å for Ta", "note": "The lattice lengths are the unstrained crystal's, and the bare levels the strained film's.", "bare_work_function_eV": 3.8}, "fit": "4 cells of Ta₂Se(001) on 3 of Ta₂C(10-10), with [110] along [0001], in 45.9 Å² and 93 atoms; the film is strained by +3.7% and −2.2% in the plane and +0.0% along its normal", "values": {"work_of_separation_J_per_m2": 1.89, "shortest_distance_across_A": 2.51, "contact_potential_eV": -0.05}, "standard_errors": {}, "definitions": {"work_of_separation_J_per_m2": "The energy to part the interface into two relaxed slabs, with the film still strained.", "shortest_distance_across_A": "The shortest distance between an atom of the substrate and one of the film.", "contact_potential_eV": "The film's work function less the substrate's, on the bare faces that join."}, "search": ["the learned potential PET-MAD, with D3's dispersion, relaxed 30 placings of 3 pairs of endings, and has a work of separation of 2.34 J/m² for this one", "Ta₂C ends, before relaxing and in one cell of its face, in Ta, C at 0.9 Å, Ta at 1.8 Å, Ta at 2.7 Å", "Ta₂Se ends, before relaxing and in one cell of its face, in Se, Ta at 1.2 Å, Ta at 2.8 Å"], "other_endings": ["in the same DFT with Ta₂C ending in Ta, Ta at 0.9 Å, C at 1.8 Å, Ta at 2.7 Å, which ranks 0.06 J/m² behind: contact potential −0.53 eV and work of separation 2.14 J/m², with a bare work function of 4.32 eV for Ta₂C and Se–Ta nearest across (its joined cell's furthest atom, of Se, moved 0.23 Å)"], "bonding": "shortest distance across 2.51 Å (Se–Ta, the film's atom first); contacts within 1.17 times their covalent radii and 0.7 Å of both atoms' shortest: Se–Ta 10.9 per nm² at 2.51–2.73 Å", "structure": {"cell_A": [[0.0, 4.935, 0.0], [-9.308, 0.0, 0.0], [0.0, 0.0, 44.8]], "symbols": "Ta C Ta Ta C Ta Ta C Ta Ta C Ta Ta C Ta Ta C Ta Ta C Ta Ta C Ta Ta C Ta Ta C Ta Ta C Ta Ta C Ta Ta C Ta Ta C Ta Ta C Ta Se Ta Ta Ta Ta Se Se Ta Ta Ta Ta Se Se Ta Ta Ta Ta Se Se Ta Ta Ta Ta Se Se Ta Ta Ta Ta Se Se Ta Ta Ta Ta Se Se Ta Ta Ta Ta Se Se Ta Ta Ta Ta Se", "substrate_atoms": 45, "positions_from_the_learned_potential_A": [[-4.65, 1.32, 6.75], [-6.2, 0.08, 7.33], [-4.66, 3.77, 8.23], [-6.21, 1.3, 9.26], [-4.65, 4.93, 10.08], [-3.1, 3.69, 10.96], [-4.65, 1.25, 11.89], [-6.21, 0.0, 12.79], [-4.65, 3.68, 13.68], [-6.2, 1.25, 14.59], [-4.65, 4.93, 15.49], [-3.09, 3.63, 16.33], [-4.65, 1.18, 17.3], [-6.2, 4.9, 18.17], [-4.66, 3.7, 18.89], [-1.55, 1.32, 6.75], [-3.1, 0.08, 7.33], [-1.55, 3.77, 8.23], [-3.1, 1.3, 9.26], [-1.55, 4.93, 10.08], [-0.0, 3.69, 10.96], [-1.55, 1.25, 11.89], [-3.1, 0.0, 12.79], [-1.55, 3.68, 13.68], [-3.1, 1.25, 14.59], [-1.55, 4.93, 15.5], [-9.31, 3.64, 16.33], [-1.55, 1.17, 17.32], [-3.1, 4.89, 18.18], [-1.5, 3.68, 18.96], [-7.75, 1.32, 6.75], [-9.31, 0.08, 7.33], [-7.76, 3.77, 8.23], [-0.0, 1.3, 9.26], [-7.76, 4.93, 10.08], [-6.21, 3.69, 10.96], [-7.76, 1.25, 11.89], [-9.31, 0.0, 12.79], [-7.76, 3.68, 13.68], [-9.31, 1.25, 14.6], [-7.76, 0.0, 15.5], [-6.21, 3.64, 16.33], [-7.75, 1.17, 17.32], [-9.3, 4.92, 18.21], [-7.79, 3.69, 18.96], [-4.62, 4.93, 38.05], [-6.95, 4.92, 36.84], [-4.62, 4.93, 35.25], [-6.95, 4.93, 33.73], [-4.62, 4.93, 32.11], [-6.95, 4.93, 30.9], [-4.62, 4.92, 28.1], [-6.95, 4.93, 26.89], [-4.62, 4.93, 25.27], [-6.97, 4.93, 23.78], [-4.62, 4.89, 22.19], [-6.92, 0.06, 21.03], [-9.28, 4.93, 38.05], [-2.3, 4.92, 36.84], [-9.27, 4.93, 35.25], [-2.29, 4.93, 33.73], [-9.27, 4.93, 32.11], [-2.29, 4.93, 30.9], [-9.28, 4.92, 28.1], [-2.29, 4.93, 26.89], [-9.28, 4.93, 25.27], [-2.28, 4.93, 23.78], [-9.28, 4.92, 22.12], [-2.33, 0.06, 21.04], [-6.95, 2.46, 38.05], [-9.28, 2.46, 36.84], [-6.95, 2.46, 35.25], [-9.27, 2.46, 33.73], [-6.95, 2.46, 32.11], [-9.28, 2.46, 30.9], [-6.95, 2.46, 28.1], [-9.27, 2.46, 26.89], [-6.95, 2.46, 25.27], [-9.28, 2.46, 23.71], [-6.98, 2.49, 22.1], [-9.28, 2.34, 20.75], [-2.3, 2.46, 38.05], [-4.62, 2.46, 36.84], [-2.29, 2.46, 35.25], [-4.62, 2.46, 33.73], [-2.29, 2.46, 32.11], [-4.62, 2.46, 30.9], [-2.3, 2.46, 28.1], [-4.62, 2.46, 26.89], [-2.29, 2.46, 25.27], [-4.62, 2.46, 23.77], [-2.26, 2.49, 22.11], [-4.62, 2.33, 21.01]], "relaxed_positions_A": [[-4.65, 1.32, 6.75], [-6.2, 0.08, 7.33], [-4.66, 3.77, 8.23], [-6.21, 1.3, 9.26], [-4.65, 4.93, 10.08], [-3.1, 3.69, 10.96], [-4.65, 1.25, 11.89], [-6.21, 0.0, 12.79], [-4.65, 3.68, 13.68], [-6.2, 1.24, 14.61], [-4.65, 4.92, 15.5], [-3.09, 3.62, 16.34], [-4.65, 1.17, 17.34], [-6.2, 4.88, 18.18], [-4.67, 3.65, 18.92], [-1.55, 1.32, 6.75], [-3.1, 0.08, 7.33], [-1.55, 3.77, 8.23], [-3.1, 1.3, 9.26], [-1.55, 4.93, 10.08], [-0.0, 3.69, 10.96], [-1.55, 1.25, 11.89], [-3.1, 0.0, 12.79], [-1.55, 3.68, 13.68], [-3.1, 1.24, 14.61], [-1.55, 4.92, 15.5], [-9.31, 3.62, 16.34], [-1.57, 1.17, 17.32], [-3.12, 4.87, 18.19], [-1.51, 3.7, 18.98], [-7.75, 1.32, 6.75], [-9.31, 0.08, 7.33], [-7.76, 3.77, 8.23], [-0.0, 1.3, 9.26], [-7.76, 4.93, 10.08], [-6.21, 3.69, 10.96], [-7.76, 1.25, 11.89], [-9.31, 0.0, 12.79], [-7.76, 3.68, 13.68], [-9.31, 1.24, 14.61], [-7.76, -0.01, 15.5], [-6.22, 3.62, 16.34], [-7.74, 1.18, 17.32], [-9.31, 4.94, 18.21], [-7.79, 3.72, 18.99], [-4.62, 4.97, 38.12], [-6.94, 4.97, 36.91], [-4.61, 4.97, 35.32], [-6.94, 4.97, 33.8], [-4.61, 4.97, 32.18], [-6.94, 4.97, 30.97], [-4.61, 4.97, 28.17], [-6.94, 4.97, 26.96], [-4.61, 4.97, 25.34], [-6.96, 4.96, 23.84], [-4.61, 4.93, 22.25], [-6.91, 0.1, 21.08], [-9.27, 4.97, 38.12], [-2.29, 4.97, 36.91], [-9.27, 4.97, 35.32], [-2.28, 4.97, 33.8], [-9.26, 4.97, 32.18], [-2.29, 4.97, 30.97], [-9.27, 4.97, 28.17], [-2.29, 4.97, 26.96], [-9.27, 4.97, 25.34], [-2.27, 4.96, 23.85], [-9.27, 4.95, 22.17], [-2.31, 0.09, 21.09], [-6.94, 2.5, 38.12], [-9.27, 2.5, 36.91], [-6.94, 2.5, 35.32], [-9.27, 2.5, 33.8], [-6.94, 2.5, 32.18], [-9.27, 2.5, 30.97], [-6.94, 2.5, 28.17], [-9.27, 2.5, 26.96], [-6.94, 2.5, 25.34], [-9.26, 2.5, 23.8], [-6.98, 2.53, 22.16], [-9.28, 2.35, 20.79], [-2.29, 2.5, 38.12], [-4.61, 2.5, 36.91], [-2.28, 2.5, 35.32], [-4.61, 2.5, 33.8], [-2.28, 2.5, 32.18], [-4.61, 2.5, 30.97], [-2.29, 2.5, 28.17], [-4.61, 2.5, 26.96], [-2.29, 2.5, 25.34], [-4.61, 2.51, 23.85], [-2.24, 2.52, 22.17], [-4.6, 2.41, 21.1]], "largest_force_eV_per_A": 0.058}, "run_times": ["structure search with the learned potential PET-MAD and D3 (93 atoms): 144 s on 16 vCPUs (AMD EPYC).", "r²SCAN+rVV10 relaxation of a slab in our DFT code, 5 runs (45 to 93 atoms): 65 to 468 s each on 16 vCPUs (Intel Xeon).", "r²SCAN+rVV10 single point of a slab in our DFT code, 5 runs (45 to 93 atoms): 40 to 418 s each on 16 vCPUs (Intel Xeon)."]}